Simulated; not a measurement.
{"formula": "Ga3Al5", "space_group": "Cmmm", "property": "relaxed structure and formation energy", "method": {"name": "r²SCAN", "program": "dft", "known_error": "On alloys and other crystals with few anions or none in our tests, it missed measured formation enthalpies by 0.05 eV per atom and volumes by 1.5% on average. Its competing phases and elements may have used any of our builds. Put on one zero, their energies agreed within 0.13 meV per atom in nine of ten, but about one magnetic run in fifty ended in another state."}, "notes": ["A learned potential took the relaxation's first steps, and DFT finished it. No distortion of lower symmetry was looked for, except any that an order of spins or orbitals brings, so the crystal may be unstable against one.", "The hull is built from a list of measured and predicted phases of these elements, in the same method. Most of those were relaxed by a learned potential and then loosely by DFT, which in a few left the potential's cell as it was.", "The states at the Fermi level are averaged over about 0.1 eV.", "A label such as Ga1 counts that element's sites, in the structure's order.", "The formation energy is relative to α-Ga and fcc Al."], "structure": {"cell": {"a": 7.906, "b": 8.089, "c": 4.09}, "sites": [["Ga", "2a", 0, 0, 0], ["Ga", "4j", 0, 0.2564, 0.5], ["Al", "2b", 0.5, 0, 0], ["Al", "4e", 0.25, 0.25, 0], ["Al", "4h", 0.2476, 0, 0.5]], "relaxed_in": "r²SCAN", "before_relaxation": {"source": "a calculated one from the Alexandria database", "space_group": "Cmmm", "cell": {"a": 7.849, "b": 8.519, "c": 4.096}, "sites": [["Ga", "2a", 0, 0, 0], ["Ga", "4j", 0, 0.2603, 0.5], ["Al", "2b", 0.5, 0, 0], ["Al", "4e", 0.25, 0.25, 0], ["Al", "4h", 0.2455, 0, 0.5]]}}, "values": {"formation_energy_eV_per_atom": 0.075, "energy_above_hull_meV_per_atom": 75, "cohesive_energy_eV_per_atom": 3.23, "band_gap_eV": 0.0, "states_at_fermi_level_per_eV_per_atom": 0.37, "unenhanced_sommerfeld_coefficient_mJ_per_K2_per_mol_of_atoms": 0.87, "density_g_per_cm3": 4.37, "volume_Å3_per_atom": 16.35, "magnetic_order": "none", "dimensions_of_bonding": 3, "is_polar": false, "nearest_neighbours_Å": {"Ga–Al": 2.8, "Al–Al": 2.83}, "neighbours": {"Ga1": "8 Al at 2.83 Å and 4 Ga at 2.91 Å [cuboctahedron]", "Ga2": "10 Al (2 at 2.80, 6 at 2.84 and 2 at 2.85 Å) and 2 Ga at 2.91 Å [cuboctahedron]", "Al1": "8 Al (4 at 2.83 and 4 at 2.86 Å) and 4 Ga at 2.84 Å [cuboctahedron]", "Al2": "6 Ga (2 at 2.83 and 4 at 2.84 Å) and 6 Al (2 at 2.83 and 4 at 2.88 Å) [cuboctahedron]", "Al3": "6 Ga (2 at 2.80, 2 at 2.83 and 2 at 2.85 Å) and 6 Al (2 at 2.86 and 4 at 2.88 Å) [cuboctahedron]"}, "lowest_mixture_of_other_formulas": [{"formula": "Al", "share_of_atoms": 0.625}, {"formula": "Ga", "share_of_atoms": 0.375}], "energy_above_that_mixture_meV_per_atom": 75}, "notes_on_the_results": {"notes": ["Another structure of this formula, one from Alexandria in space group Fmmm, lies 3 meV per atom above the crystal, which counts as a tie, and has nearly the same volume.", "No moments survive from a start with parallel spins."]}, "run_times": {"relaxation_and_ground_state": ["The learned potential PET-MAD, first guess at the structure, which DFT may not use (8 atoms): 19 s on 4 vCPUs (AMD EPYC).", "r²SCAN single point, 4 runs (8 atoms): from 7 s (64 k-points, spin-polarised) to 37 s (250 k-points, spin-polarised, light settings) on 4 vCPUs (Intel Xeon), summing to 65 s.", "r²SCAN relaxation, 2 runs (8 atoms): 11 s (700 k-points, 5 steps) and 16 s (300 k-points, 11 steps) on 16 vCPUs (Intel Xeon).", "r²SCAN single point with band energies (8 atoms, 350 k-points, bands at 274 k-points): 4 s on 16 vCPUs (AMD EPYC).", "Together these used 14 vCPU-minutes."]}}